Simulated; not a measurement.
{"formula": "CrHf3Se6", "space_group": "R-3", "property": "band gap", "method": {"name": "HSE06, without phonons or spin–orbit coupling", "program": "dft", "known_error": "In our tests HSE06 left no gap in two magnets that are measured to have one of about 1 eV or more."}, "notes": ["The calculation keeps the crystal's symmetry, so it could miss a gap that needs orbitals or charges to order, or atoms to pair.", "The remaining notes are on the crystal's structure and ground state.", "Without a U, r²SCAN can turn an insulating sulfide or selenide with moments into a metal, as r²SCAN did GaV₄S₈ in our tests, though most such metals had no gap in HSE06 either.", "r²SCAN can give a metal moments that are too large, or that the real one lacks, and can choose the wrong order.", "r²SCAN puts the magnetic metals Cr, Fe and Co too low in energy beside many of their compounds, so this crystal's energy above the hull may be too high."], "values": {"band_gap_eV": 0.0}, "structure": {"cell": {"a": 6.457, "c": 19.231}, "sites": [["Cr", "3a", 0, 0, 0], ["Hf", "3b", 0, 0, 0.5], ["Hf", "6c", 0, 0, 0.1691], ["Se", "18f", 0.0015, 0.3331, 0.5835]], "relaxed_in": "r²SCAN", "starting_structure": "a calculated one from the Alexandria database"}, "ground_state": {"method": "r²SCAN", "program": "dft", "energy_above_hull_meV_per_atom": 43, "band_gap_eV": 0.0, "band_gap_with_spin_orbit_eV": 0.0, "magnetic_order": "antiferromagnetic"}, "run_times": {"this_property": ["HSE06 single point with band energies, 2 runs (20 atoms, 49 k-points, bands at 8 k-points, spin-polarised): 2.4 to 2.5 min each on 32 vCPUs (AMD EPYC).", "PBEsol+U single point, 2 runs (20 atoms, 16 k-points, spin-polarised): 13 to 14 s each on 4 vCPUs (AMD EPYC).", "PBEsol+U search for the lowest filling of the orbitals (20 atoms, 16 k-points, spin-polarised, light settings): 21 s on 4 vCPUs (AMD EPYC).", "Together these used 2.7 vCPU-hours."]}}